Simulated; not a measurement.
{"formula": "Li2ZnSnSe4", "space_group": "Pc", "property": "surface energy and band edges", "of": {"face": "(1 0 -2)", "terminations": ["half a plane of Li, with Se at 0.63 Å and Zn at 1.29 Å beneath it as cut", "half a plane of Li, with Se at 0.64 Å and Li at 1.34 Å beneath it as cut"]}, "method": {"name": "r²SCAN on a slab", "program": "dft"}, "notes": ["The cut leaves half of one plane on each side, and a face that ends in a whole plane can have very different values.", "The cut breaks 7.9 Li–Se (2.54 to 2.59 Å) and 2.6 Zn–Se (2.46 Å) bonds per nm², for the two new faces together.", "The slab's two sides differ, so its energy and stress are their means, and any pair of numbers is in the order of the terminations.", "The slab is bare and stoichiometric. A learned potential (PET-OMat) chose its cut.", "The values leave out spin–orbit coupling.", "The remaining notes are on the crystal's structure and ground state.", "The gap in r²SCAN is typically 20 to 30% too narrow, by our tests."], "caution": "Some of these results are doubtful; see the notes after them.", "values": {"mean_surface_energy_J_per_m2": null, "ionisation_energy_eV": null, "electron_affinity_eV": null}, "structure": {"cell": {"a": 6.732, "b": 7.068, "c": 10.738, "beta": 128.78}, "sites": [["Li", "2a", 0, 0.1598, 0], ["Li", "2a", 0.2534, 0.335, 0.755], ["Zn", "2a", 0.7475, 0.3249, 0.2509], ["Sn", "2a", 0.4995, 0.1729, 0.5028], ["Se", "2a", 0.1166, 0.1822, 0.4982], ["Se", "2a", 0.382, 0.3277, 0.2515], ["Se", "2a", 0.6275, 0.1673, 0.0086], ["Se", "2a", 0.8689, 0.3455, 0.7507]], "relaxed_in": "r²SCAN", "starting_structure": "a measured one from the Crystallography Open Database", "slab": {"atoms": 48, "thickness_A": 15.7, "surface_cell": {"a": 7.07, "b": 10.75, "gamma": 90.0}}}, "ground_state": {"method": "r²SCAN", "program": "dft", "energy_above_hull_meV_per_atom": 0, "magnetic_order": "none"}, "notes_on_the_results": {"notes": ["As cut, the slab has an electric field inside, from a polar cut or from charge that passes between its sides, and it wasn't relaxed. Another termination of this face needn't have one. Such a field tilts a slab's levels, and makes its energy depend on its thickness. So its figures are unreliable, and none is given as a value."], "on_the_method": {"known_error": "None applies, since it gives no value."}}, "run_times": {"this_property": ["The learned potential PET-OMat, first guess at the structure, which DFT may not use (16 atoms): 8 s on 4 vCPUs (Intel Xeon).", "The learned potential PET-OMat, screening and relaxations of candidate slabs, 5 runs (at most 128 atoms): from 68 s (1 face) to 17 min (16 faces) on 16 vCPUs, summing to 23 min.", "r²SCAN relaxation in a fixed cell (32 atoms, 6 k-points, cell with vacuum, 4 steps): 3.4 min on 4 vCPUs (AMD EPYC 7R43).", "r²SCAN relaxation in a fixed cell (48 atoms, 6 k-points, cell with vacuum, 5 steps): 17 s on 16 vCPUs (AMD EPYC).", "r²SCAN single point, 7 runs: from 16 s (16 atoms, 36 k-points) to 53 s (32 atoms, 9 k-points, cell with vacuum) on 4 vCPUs, summing to 3.7 min.", "r²SCAN single point, 14 runs: from 18 s (48 atoms, 6 k-points, cell with vacuum) to 3.6 min (48 atoms, 48 k-points, cell with vacuum) on 16 vCPUs, summing to 22 min.", "r²SCAN single point with band energies (48 atoms, 9 k-points, bands at 20 k-points, cell with vacuum): 2.2 min on 16 vCPUs (Intel Xeon).", "r²SCAN single point with band energies, 2 runs (16 atoms, bands at 1 k-point): 22 s (3×3×3 k-mesh) and 37 s (36 k-points) on 4 vCPUs (Intel Xeon).", "HSE06 single point with band energies (16 atoms, 36 k-points, bands at 3 k-points): 1.9 min on 16 vCPUs (Intel Xeon).", "HSE06 single point (32 atoms, 4 k-points, cell with vacuum): 95 s on 16 vCPUs (Intel Xeon).", "Together these used 14 vCPU-hours.", "These runs were for 7 cuts of its faces together."]}}